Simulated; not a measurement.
{"formula": "Y2Cl3", "space_group": "C2/m", "property": "band gap", "method": {"name": "HSE06, without phonons or spin–orbit coupling, but for the values that name the coupling", "program": "dft", "known_error": "In our tests on 150 semiconductors to which it gave 1 to 4 eV, HSE06 missed the measured gap by 0.3 eV on average, and was up to about 1 eV too narrow in ionic ones."}, "notes": ["HSE06's band edges were sought on its k-mesh, at points where the ground state's bands lie at or near their edges, and where its own levels pointed to a narrower gap. So a place that symmetry doesn't fix is usually taken from those bands, and is only rough.", "Coordinates of k are in the reciprocal axes of the conventional cell."], "values": {"band_gap_eV": 1.22, "gap_type": "indirect", "valence_top_at": "zone-boundary point k = (1, 0, −0.5)", "conduction_bottom_at": "near k = (1, 0.43, 0)", "least_direct_gap_eV": 1.32, "least_direct_gap_at": "zone-boundary point k = (1, 0, −0.5)", "band_gap_with_spin_orbit_eV": 1.22}, "structure": {"cell": {"a": 15.031, "b": 3.829, "c": 10.038, "beta": 117.7}, "sites": [["Y", "4i", 0.0894, 0, 0.4481], ["Y", "4i", 0.3629, 0, 0.2067], ["Cl", "4i", 0.1581, 0, 0.0111], ["Cl", "4i", 0.2701, 0, 0.3824], ["Cl", "4i", 0.4508, 0, 0.7684]], "relaxed_in": "r²SCAN+rVV10", "starting_structure": "a calculated one from the Materials Project"}, "measured": ["The measured optical gap is 1.14 eV, at room temperature, from optical reflectance, on a pressed powder, taken here to be of the form with space group C2/m (Wan et al., npj Computational Materials, 2018).", "A measured optical gap includes the effect of vibrations, which usually narrow it, by as much as 1 eV in the widest gaps. The exciton's binding lowers it too, and only some calculations include that. It can lie above a calculated one where the gap is indirect or forbidden, or where it is read from a Tauc plot, which depends on the kind of transition that is assumed."], "ground_state": {"method": "r²SCAN+rVV10", "program": "dft", "energy_above_hull_meV_per_atom": 0, "band_gap_eV": 0.83, "magnetic_order": "none"}, "notes_on_the_results": {"notes": ["Spin–orbit coupling doesn't change the gap in r²SCAN on this structure, and so is taken not to change HSE06's."]}, "run_times": {"this_property": ["HSE06 single point with band energies (10 atoms, 81 k-points, bands at 10 k-points): 34 s on 16 vCPUs (AMD EPYC).", "r²SCAN single point, 2 runs (10 atoms): 9 s (48 k-points) and 18 s (200 k-points) on 4 vCPUs (AMD EPYC).", "r²SCAN single point with band energies (10 atoms, 96 k-points, bands at 142 k-points): 11 s on 16 vCPUs (AMD EPYC).", "r²SCAN single point with band energies, 2 runs (10 atoms, 96 k-points): 15 s (bands at 15 k-points) and 20 s (bands at 49 k-points) on 4 vCPUs (AMD EPYC).", "r²SCAN+SOC single point with band energies (10 atoms, 60 k-points, with a search for the band edges over many further k-points): 14 s on 16 vCPUs (AMD EPYC).", "Together these used 20 vCPU-minutes.", "Of these, the runs added for a study of the band edges with spin–orbit coupling (methods run: r²SCAN, r²SCAN+SOC) used 11 vCPU-minutes.", "A calculation may also rest on runs that weren't added for it."]}}